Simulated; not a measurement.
{"formula": "Y2CrC2", "space_group": "C2/m", "property": "altermagnetism and spin splitting", "method": {"name": "r²SCAN", "program": "dft", "known_error": "Its classing of a given order agreed with a second analysis for all 137 antiferromagnets in our tests, so it is as sure as the calculated order and structure."}, "notes": ["The remaining notes are on the crystal's structure and ground state.", "r²SCAN puts the magnetic metals Cr, Fe and Co too low in energy beside many of their compounds, so one that has been made can seem unstable, most of all where that element is among its competing phases.", "r²SCAN can give a metal moments that are too large, or that the real one lacks, and can choose the wrong order."], "values": {"is_altermagnet": false, "largest_spin_moment_within_a_sphere_μB": 1.03}, "structure": {"cell": {"a": 11.028, "b": 5.095, "c": 6.655, "beta": 119.13}, "sites": [["Y", "4i", 0.0323, 0, 0.2749], ["Y", "4i", 0.3201, 0, 0.8804], ["Cr", "4i", 0.3682, 0, 0.3715], ["C", "4i", 0.1916, 0, 0.1238], ["C", "4i", 0.4903, 0, 0.7117]], "relaxed_in": "r²SCAN", "starting_structure": "a calculated one from the Alexandria database"}, "ground_state": {"method": "r²SCAN", "program": "dft", "energy_above_hull_meV_per_atom": 49, "magnetic_order": "antiferromagnetic"}, "notes_on_the_results": {"notes": ["In the calculated order, spins are parallel out to 2.56 Å, and opposed in all of the Cr–Cr pairs at 4.53 Å and in all at 5.02 Å. The real crystal's pattern can be another.", "It isn't an altermagnet, since a translation takes one spin's atoms to the other's, which makes the two spins' bands the same at every k-point. None of the orders that were searched is one."]}}